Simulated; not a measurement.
{"formula": "MnPd2Pt9", "space_group": "P4/mmm", "property": "plasma frequency and Fermi velocity", "method": {"name": "r²SCAN", "program": "The DFT code and BoltzTraP2 26.3.1", "known_error": "In our tests on 28 metals, its plasma frequencies missed the measured ones by 13% in the median and were mostly too high, most of all in the magnets Fe and FeSn, at 1.7 and 2.6 times the measured."}, "notes": ["BoltzTraP2 interpolated the bands from 13536 irreducible k-points. The sums over the Fermi surface are at 300 K, without spin–orbit coupling. The plasma frequency is Drude's, unscreened. All electrons are taken to have one mean free path λ, which isn't calculated. Correlations that make electrons heavier are left out.", "These are the figures of the magnetic order that is given, and can change much with that order.", "The remaining notes are on the crystal's structure and ground state.", "r²SCAN can give a metal moments that are too large, or that the real one lacks, and can choose the wrong order."], "structure": {"cell": {"a": 3.912, "c": 11.842}, "sites": [["Mn", "1a", 0, 0, 0], ["Pd", "2g", 0, 0, 0.3336], ["Pt", "1c", 0.5, 0.5, 0], ["Pt", "2e", 0, 0.5, 0.5], ["Pt", "2h", 0.5, 0.5, 0.3308], ["Pt", "4i", 0, 0.5, 0.1634]], "relaxed_in": "r²SCAN", "starting_structure": "a calculated one from the Alexandria database"}, "values": {"plasma_frequency_eV": 5.6, "rms_fermi_velocity_1e5_m_per_s": 3.72, "resistivity_times_mean_free_path_1e-16_ohm_m2": 7.03, "lowest_plasma_frequency_eV": 4.98, "highest_plasma_frequency_eV": 5.89, "resistivity_times_mean_free_path_along_best_axis_1e-16_ohm_m2": 6.47, "resistivity_times_mean_free_path_along_worst_axis_1e-16_ohm_m2": 8.49, "spin_polarisation_of_current_percent": 20}, "ground_state": {"method": "r²SCAN", "program": "dft", "energy_above_hull_meV_per_atom": 0, "magnetic_order": "ferromagnetic"}, "notes_on_the_results": {"notes": ["The plasma frequency is 5.89 eV in the ab plane and 4.98 along c, with a root mean square of 5.60.", "The resistivity times λ is 6.47 × 10⁻¹⁶ Ω m² in the ab plane and 8.49 along c, with a harmonic mean of 7.03.", "The mean plasma frequency is 4.35 eV for the majority spin and 3.53 eV for the minority spin, which add in squares. In these sums the two spins have 0.73 and 0.58 states per eV and atom, with root-mean-square velocities of 3.87 and 3.52 × 10⁵ m/s. With one relaxation time, the current's spin polarisation is 20%, in favour of the majority spin."]}, "run_times": {"this_property": ["r²SCAN single point with band energies, 73 runs (12 atoms, 648 k-points, spin-polarised): from 23 s (bands at 56 k-points) to 72 s (bands at 320 k-points) on 16 vCPUs (AMD EPYC), summing to 48 min.", "BoltzTraP2, band interpolation and Boltzmann transport, 5 runs (12 atoms): from 7 s (29 bands, 56 irreducible k-points) to 39 s (30 bands, 1,836 irreducible k-points) on 4 vCPUs (AMD EPYC), summing to 85 s.", "BoltzTraP2, band interpolation and Boltzmann transport, 2 runs (12 atoms, 30 bands): 3.8 min (5,000 irreducible k-points) and 19 min (13,536 irreducible k-points) on 32 vCPUs (AMD EPYC).", "Together these used 25 vCPU-hours."]}}